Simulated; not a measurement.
{"formula": "Na2CdOsO6", "space_group": "P2_1/c", "property": "relaxed structure and formation energy", "method": {"name": "r²SCAN", "program": "dft", "known_error": "On oxides and halides in our tests, it missed measured formation enthalpies by 0.07 eV per atom and volumes by 1% on average. Its competing phases and elements may have used any of our builds. Put on one zero, their energies agreed within 0.13 meV per atom in nine of ten, but about one magnetic run in fifty ended in another state."}, "notes": ["A learned potential took the relaxation's first steps, and DFT finished it. No distortion of lower symmetry was looked for, except any that an order of spins or orbitals brings, so the crystal may be unstable against one.", "The values with spin–orbit coupling rest on a further run, with no atom moved. All the others leave it out.", "The hull is built from a list of measured and predicted phases of these elements, in the same method. Most of those were relaxed by a learned potential and then loosely by DFT, which in a few left the potential's cell as it was.", "In our tests the cohesive energies of 22 transition metals missed by 0.4 eV per atom on average, and a compound carries its elements' errors in proportion.", "A label such as O1 counts that element's sites, in the structure's order.", "The formation energy is relative to bcc Na, hcp Cd, hcp Os and O₂ molecules.", "Our list of phases has no other structure of this formula, so none was compared.", "The gap of an oxide of Zn, Cd, In or tetravalent Sn in r²SCAN is often half the real one.", "With spin–orbit coupling a gap in r²SCAN is usually too narrow, so it needn't be nearer the real one than the gap without."], "values": {"formation_energy_eV_per_atom": -1.366, "energy_above_hull_meV_per_atom": 13, "cohesive_energy_eV_per_atom": 4.2, "band_gap_eV": 1.4, "gap_is_direct": false, "least_direct_gap_eV": 1.43, "density_g_per_cm3": 6.07, "volume_Å3_per_atom": 12.17, "magnetic_order": "none", "formation_energy_with_spin_orbit_eV_per_atom": -1.364, "band_gap_with_spin_orbit_eV": 1.29, "least_direct_gap_with_spin_orbit_eV": 1.33, "dimensions_of_bonding": 3, "is_polar": false, "nearest_neighbours_Å": {"Os–O": 1.84, "Cd–O": 2.25, "Na–O": 2.32}, "neighbours": {"Na": "8 O at 2.32 to 2.81 Å [1 more O at 3.27 Å]", "Cd": "6 O (2 at 2.25, 2 at 2.26 and 2 at 2.29 Å) [CdO₆ octahedron, angles 87 to 93°]", "Os": "6 O (2 at 1.84 and 4 at 1.85 Å) [OsO₆ octahedron]", "O1": "1 Os at 1.85 Å, 1 Cd at 2.26 Å and 2 Na at 2.32 and 2.41 Å", "O2": "1 Os at 1.84 Å, 1 Cd at 2.25 Å and 3 Na (1 at 2.34, 1 at 2.64 and 1 at 2.76 Å)", "O3": "1 Os at 1.85 Å, 1 Cd at 2.29 Å and 3 Na (1 at 2.35, 1 at 2.60 and 1 at 2.81 Å)"}, "shortest_distances_of_other_pairs_Å": {"Na–Cd": 3.19, "Na–Os": 3.21, "Na–Na": 3.83, "Cd–Os": 3.93}, "lowest_mixture_of_other_formulas": [{"formula": "Na2OsO5", "space_group": "Cc", "share_of_atoms": 0.8, "formation_energy_eV_per_atom": -1.409, "structure_is_from": "Alexandria"}, {"formula": "CdO", "space_group": "Fm-3m", "share_of_atoms": 0.2, "formation_energy_eV_per_atom": -1.257, "structure_is_from": "the Materials Project"}], "energy_above_that_mixture_meV_per_atom": 13}, "structure": {"cell": {"a": 5.47, "b": 5.668, "c": 9.564, "beta": 124.82}, "sites": [["Na", "4e", 0.2627, 0.0545, 0.7483], ["Cd", "2a", 0, 0, 0], ["Os", "2d", 0.5, 0, 0.5], ["O", "4e", 0.1741, 0.0378, 0.2775], ["O", "4e", 0.2724, 0.6749, 0.0482], ["O", "4e", 0.3948, 0.228, 0.0601]], "relaxed_in": "r²SCAN", "before_relaxation": {"source": "a calculated one from the Alexandria database", "space_group": "P2_1/c", "cell": {"a": 5.573, "b": 5.753, "c": 9.719, "beta": 124.84}, "sites": [["Na", "4e", 0.2619, 0.0514, 0.7484], ["Cd", "2a", 0, 0, 0], ["Os", "2d", 0.5, 0, 0.5], ["O", "4e", 0.1739, 0.0373, 0.2778], ["O", "4e", 0.2753, 0.6765, 0.0487], ["O", "4e", 0.3938, 0.2293, 0.0605]]}}, "notes_on_the_results": {"notes": ["Through its 8 O, Na shares faces with 1 Cd and 1 Os, edges with 4 Na, 2 Cd and 2 Os, and corners with 6 Na, 1 Cd and 1 Os. Through its 6 O, Cd shares faces with 2 Na, edges with 4 Na, and corners with 2 Na and 6 Os. Through its 6 O, Os shares faces with 2 Na, edges with 4 Na, and corners with 2 Na and 6 Cd.", "No moments survive from a start with parallel spins.", "The band gap is indirect, from Γ to the zone-boundary point k = (0.5, 0, 0). The least direct gap lies at Γ. Here k is in the reciprocal axes of the conventional cell."]}, "run_times": {"relaxation_and_ground_state": ["The learned potential PET-MAD, first guess at the structure, which DFT may not use (20 atoms): 14 s on 4 vCPUs (Intel Xeon).", "r²SCAN single point, 2 runs (20 atoms): 7 s (36 k-points, spin-polarised) and 14 s (24 k-points) on 4 vCPUs.", "r²SCAN single point (20 atoms, 150 k-points): 12 s on 16 vCPUs (Intel Xeon).", "r²SCAN relaxation (20 atoms, 36 k-points, 6 steps): 8 s on 16 vCPUs (Intel Xeon).", "r²SCAN single point with band energies (20 atoms, 36 k-points, bands at 91 k-points): 17 s on 16 vCPUs (Intel Xeon).", "r²SCAN single point with band energies (20 atoms, 36 k-points, bands at 27 k-points): 9 s on 4 vCPUs (AMD EPYC).", "r²SCAN+SOC single point with band energies, 2 runs (20 atoms, 24 k-points): 16 s (with a search for the band edges over many further k-points) and 18 s (bands at 12 k-points) on 16 vCPUs (Intel Xeon).", "Together these used 22 vCPU-minutes."]}}